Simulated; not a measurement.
{"title": "HF breaking the Si–O back bond of (*O)₃SiF, on α-cristobalite SiO₂(101) with 4.9 NH₂ per nm²", "sort": "cleavage of a back bond", "process": "chemical etching, by neutral molecules or atoms in a vacuum, with no ions, light or solvent", "equation": "(*O)₃SiF + HF(g) → (*O)₂SiF₂ + *OH", "notation": "A star marks an atom that is bound to the rest of the solid, a dot a dangling bond, and (g) one molecule or atom in the gas.", "surface": "α-cristobalite SiO₂(101) with 4.9 NH₂ per nm². On the reacting Si atom, F took the place of NH₂.", "molecules": ["HF, hydrogen fluoride"], "series": [{"series": "A molecule breaks one of a surface atom's bonds (the proton's relay: none; the surface: α-cristobalite SiO₂(101) with 4.9 NH₂ per nm²; the site: 1; the bond: to *O (a back bond); the atom's end groups: F; the atom's bonds to the solid: 3)", "what_changes": "the etchant", "here": "HF"}, {"series": "A molecule breaks one of a surface atom's bonds (the etchant: HF; the surface: α-cristobalite SiO₂(101) with 4.9 NH₂ per nm²; the site: 1; the bond: to *O (a back bond); the atom's end groups: F; the atom's bonds to the solid: 3)", "what_changes": "the proton's relay", "here": "none"}, {"series": "A molecule breaks one of a surface atom's bonds (the etchant: HF; the proton's relay: none; the surface: α-cristobalite SiO₂(101) with 4.9 NH₂ per nm²; the site: 1; the bond: to *O (a back bond); the atom's bonds to the solid: 3)", "what_changes": "the atom's end groups", "here": "F"}, {"series": "A molecule breaks one of a surface atom's bonds (the etchant: HF; the proton's relay: none; the atom's end groups: F; the atom's bonds to the solid: 3; the kind of bond: one to the solid)", "what_changes": "the surface and its site, and where an atom has unlike bonds the one that breaks", "here": "α-cristobalite SiO₂(101) with 4.9 NH₂ per nm²; site 1; (*O)₃SiF; bond to *O (a back bond)"}, {"series": "A molecule breaks one of a surface atom's bonds (the etchant: HF; the proton's relay: none; the surface: α-cristobalite SiO₂(101) with 4.9 NH₂ per nm²; the site: 1; the atom's end groups at first: F; the kind of bond: one to the solid; the earlier steps' gas: HF)", "what_changes": "the number of earlier steps on that atom", "here": "0, (*O)₃SiF, bond to *O (a back bond)"}], "method": {"slab": "The slab was cut from the bulk crystal, with two sheets of tetrahedra. Its lowest layers are held at the bulk's places, and their cut bonds are capped with H. Its top was annealed with the learned potential PET-MAD-S 1.6, and r²SCAN+rVV10 then chose among several forms. For this record DFT relaxed all but the 40 held atoms of the slab's 118 (Si₃₂N₇H₂₂O₅₆F), in a periodic cell of 12.86 by 12.86 Å at 99° (1.63 nm²) that is 22.5 Å high. The cell's sides and the held atoms' places were set beforehand, with our DFT code, another plane-wave PAW code.", "dft": "Plane-wave PAW DFT in VASP 6.6.1, with a cutoff of 500 eV, the Γ point alone, Gaussian smearing of 0.01 eV and a dipole correction. Each gas is one molecule in a box, at the same cutoff. The PAW datasets are VASP's F_GW_new, H_GW, N_GW_new, O_GW_new and Si, whose projectors are applied in real space on slabs. Structures were converged on r²SCAN+rVV10's own forces, to 0.03 eV/Å unless a doubt says otherwise, by our optimiser, in which a learned potential only chooses the next point. Each energy is then a single point from a fresh start, with its total moment held at a whole number. Where a closed shell on a slab had orbitals that polarise easily, or a narrow gap, a start with opposed moments was tried too, and a triplet if that won, if the gap was narrow or, in r²SCAN+rVV10, if one atom had filled and empty levels close together. A molecule with a small gap was tried at other total moments. Other methods began from r²SCAN+rVV10's moments, and on a slab kept an open shell's total. The lowest state is given, and that search can miss a lower one. The values in HSE06-D3(BJ), rev-vdW-DF2 and RPBE are such single points on r²SCAN+rVV10's structures, and not those methods' own minima or saddles. RPBE has no dispersion term, so can put a state that dispersion binds, as it does a large adsorbed molecule, far too high. Short launches in RPBE start each run, seed its spins, and print the charges of r²SCAN+rVV10's orbitals, which they then hold still. Their energies and forces, of which VASP can warn, aren't used. HSE06's exact exchange is on VASP's coarser grid (PRECFOCK = Fast), which by an estimate puts about 1% of such cases off by 0.02 to 0.05 eV, or over 10% of a small value.", "search": "Paths were searched with the potential PET-MAD (PET-MAD-S 1.6, learned from r²SCAN without spin), with D3(BJ) added. From 3 choices of reacting atoms it relaxed 165 poses with the bonds half made, tried to climb from 15 of them to saddles, and drove the bonds from 16 other starts, and found 26 paths, repeats included. 5 of the lowest paths were then tried in DFT. The record gives one that runs downhill from the gas if there is one, and otherwise the lowest, preferring those without side reactions. Each saddle has a negative curvature in DFT, and was followed down on both sides. A lower path, or another reaction altogether, may exist. Any barrier between the gas and the path's start wasn't searched for in DFT. Beside those counts, a second search from 31 new starts, with another learned potential, offered DFT two further paths. The path that is given came from it. The lowest product was also sought by a second search, from new starts. Adsorbed forms were then sought again, by 114 relaxations on PET-MAD, this time also keeping those in which a proton passes to a base. Some began on the nearby NH₂ groups, which was only tried for hydrogen halides. DFT relaxed none of the new forms.", "clusters": "A value “on a cluster” is the slab's in HSE06-D3(BJ), plus the named method's less HSE06-D3(BJ)'s on H6F2O3Si2, which is cut from each structure around the reacting atoms, with H on its 5 cut bonds. A gas is its own cluster. Those runs are PySCF's, all-electron and scalar-relativistic (X2C), with density fitting and no counterpoise correction. The functionals are in x2c-TZVPPall with added diffuse functions, and the VV10 and rVV10 terms are evaluated on densities that were converged without them. CCSD(T) is on restricted Hartree–Fock orbitals in x2c-TZVPPall, with a frozen core, and without the empty natural orbitals that MP2 and HSE06 hardly fill. MP2 adds those orbitals and the step to x2c-QZVPPall with diffuse functions, without extrapolating. Whatever the cluster leaves out, such as most of a molecule's binding by dispersion, stays the hybrid's. As a test of the cut, the change from r²SCAN+rVV10 to HSE06-D3(BJ) in the barrier differs by 0.02 eV between cluster and slab, or 1% of that value. In six steps of deposition, ωB97M-V's values on a cluster lay a mean 0.07 eV (6%) from its values on the whole slab in our DFT code, mostly binding more, and 0.19 eV (25%) for one adsorption.", "zero_point_terms": "They are harmonic, from the vibrations of 8 atoms at and around the reacting bonds, with all the others held. DFT's are from central differences of 0.03 Å, which soften the turning of an X–H, so that a free H₂'s or HF's reads up to about 200i cm⁻¹. "}, "known_errors": ["Where 17 saddles from the same search were set against experiments, mostly for small molecules on silicon and metals, r²SCAN+rVV10's energy from the gas was off by 0.38 eV on average (70% of their mean size), and too low in 16. Against seven measured activation energies of eliminations from silanes, halodisilanes and germanes in the gas, r²SCAN+rVV10 with zero-point terms was off by 0.18 eV on average (8%), and missed our mark on the changes between like reactions (0.28 eV off, or about 100% of their mean size). On those molecules ωB97M-V (7%) and CCSD(T) (5%) met our marks. The highest step of one atom's removal didn't predict the measured activation energies of eight whole etches of Si and SiO₂, and missed our mark. Three of those, all by halogens or their atoms, had a stage for which no path to a stable product was found, and the other five were off by 0.8 eV on average (about 80%). These checks, and any counts of repeated searches, are from calculations in our DFT code, another code. The quickest 26 of 28 steps that were searched afresh in both codes had the same sort of outcome, though in one a search found only a part of the path. Their r²SCAN+rVV10 barriers and other energies differed by a mean 0.018 eV (under 2%), and by at most 0.05 eV but for two reaction energies (0.13 and 0.28 eV), whose searches probably found different products. The other 2 weren't compared.", "In a random 44 steps with a whole barrier, a harder search from another seed moved that by a mean 0.04 eV (3%), and lowered no highest saddle by over 0.05 eV, but in two it found only a barrier 0.3 or 0.5 eV (5 or 48%) higher. Of eight with a partial or stray path, it lowered one by 1.05 eV (75% of those barriers' mean). Of 11 with no barrier, it gave a saddle in one. ", "Energies are electronic ones, extrapolated to no smearing, with no zero-point, thermal or entropy terms and no spin–orbit coupling. They hold for this slab and coverage, and the slab's size wasn't varied for this case.", "A lower adsorbed form may still lie nearby. "], "doubts": ["Some of these results are doubtful; see the notes after them."], "reacting_bonds": {"mechanism_searched": "The reacting Si atom gains F, and the O atom from which it parts gains H.", "site_and_mechanism": "directly", "bonds_to_form": ["Si81–F119", "O78–H120"], "bonds_to_break": ["F119–H120", "Si81–O78"]}, "outcome": "One saddle was found on the path.", "values": [{"quantity": "barrier", "definition": "The energy of the saddle less that of the adsorbed complex. The path itself starts 0.15 eV above the latter, and no barrier between those two was calculated.", "eV": {"r²SCAN+rVV10": 1.4, "CCSD(T) on a cluster": 1.65, "HSE06-D3(BJ)": 1.53, "rev-vdW-DF2": 1.36, "RPBE": 1.59, "ωB97M-V on a cluster": 1.53}, "agreement": "The slab's 3 methods with dispersion span 0.17 eV, or 12% of r²SCAN+rVV10's value.", "zero_point_term_to_add_eV": {"r²SCAN+rVV10": -0.07}}, {"quantity": "saddle's energy from the gas", "definition": "The energy of the saddle less that of the reactants apart. It's negative where the saddle lies below the gas's level.", "eV": {"r²SCAN+rVV10": 0.72, "CCSD(T) on a cluster": 1.04, "HSE06-D3(BJ)": 0.9, "rev-vdW-DF2": 0.72, "RPBE": 1.16, "ωB97M-V on a cluster": 0.9}, "agreement": "The slab's 3 methods with dispersion agree on the sign, and span 0.18 eV, or 25% of r²SCAN+rVV10's value. RPBE, without dispersion, has the same sign as r²SCAN+rVV10.", "zero_point_term_to_add_eV": {"r²SCAN+rVV10": 0.01}}, {"quantity": "reverse barrier", "definition": "The energy of the saddle less that of the path's end.", "eV": {"r²SCAN+rVV10": 0.69, "CCSD(T) on a cluster": 0.81, "HSE06-D3(BJ)": 0.68, "rev-vdW-DF2": 0.55, "RPBE": 0.65, "ωB97M-V on a cluster": 0.72}, "agreement": "The slab's 3 methods with dispersion span 0.14 eV, or 20% of r²SCAN+rVV10's value.", "zero_point_term_to_add_eV": {"r²SCAN+rVV10": -0.09}}, {"quantity": "adsorption energy", "definition": "The energy of the adsorbed complex less that of the reactants apart. It's negative where the gas binds, before it reacts. Only places near the reacting sites were searched.", "eV": {"r²SCAN+rVV10": -0.68, "CCSD(T) on a cluster": -0.62, "HSE06-D3(BJ)": -0.63, "rev-vdW-DF2": -0.64, "RPBE": -0.43, "ωB97M-V on a cluster": -0.63}, "agreement": "The slab's 3 methods with dispersion agree on the sign, and span 0.05 eV, or 7% of r²SCAN+rVV10's value. RPBE, without dispersion, has the same sign as r²SCAN+rVV10.", "zero_point_term_to_add_eV": {"r²SCAN+rVV10": 0.08}}, {"quantity": "reaction energy", "definition": "The energy of the path's end less that of the reactants apart. It's negative where the step releases energy. The product is the minimum in which this path ends, and may not be the lowest.", "eV": {"r²SCAN+rVV10": 0.03, "CCSD(T) on a cluster": 0.22, "HSE06-D3(BJ)": 0.22, "rev-vdW-DF2": 0.17, "RPBE": 0.51, "ωB97M-V on a cluster": 0.18}, "agreement": "The slab's 3 methods with dispersion agree on the sign, and span 0.19 eV.", "zero_point_term_to_add_eV": {"r²SCAN+rVV10": 0.1}}, {"quantity": "reaction energy to the lowest product found", "definition": "The same equation's energy, to the lowest product of a separate search over sites and conformers, which a learned potential proposed and DFT relaxed. No path to that product was calculated. This case's series take this value. Its route or site: directly. In it O57 is bonded to H120 and Si53; Si81 is bonded to F119, F118, O78 and O85; F119 is bonded to Si81; H120 is bonded to O57.", "eV": {"r²SCAN+rVV10": -0.51, "HSE06-D3(BJ)": -0.37, "rev-vdW-DF2": -0.42, "RPBE": -0.11}, "agreement": "The slab's 3 methods with dispersion agree on the sign, and span 0.14 eV, or 27% of r²SCAN+rVV10's value. RPBE, without dispersion, has the same sign as r²SCAN+rVV10."}], "rate_constants": {"about": "log₁₀ of rates in s⁻¹ over one saddle at one site, by harmonic transition-state theory. Each takes its method's energies, and r²SCAN+rVV10's quantum vibrations of the atoms that the zero-point terms cover, with those under 50 cm⁻¹ raised to that. The spread is that of the methods with dispersion. It isn't the whole error, since tunnelling, other paths, anharmonic motion and the other atoms' entropy are left out. None is given where a barrier is too low for the theory, or from a molecule that the method binds by under 3kT. They haven't been checked against measurements, and aren't rates of growth or etching.", "tables": [{"of": "From the gas over the saddle. It's for a free site and an ideal gas at 1 Torr, and holds while adsorbed molecules mostly desorb again. None is given where they would mostly fill the site.", "rates": [{"celsius": 25, "log10_per_second": {"r²SCAN+rVV10": null, "CCSD(T) on a cluster": -14.8, "HSE06-D3(BJ)": -12.5, "rev-vdW-DF2": null, "RPBE": -16.9, "ωB97M-V on a cluster": null}}, {"celsius": 250, "log10_per_second": {"r²SCAN+rVV10": -4.4, "CCSD(T) on a cluster": -7.4, "HSE06-D3(BJ)": -6.1, "rev-vdW-DF2": -4.4, "RPBE": -8.6, "ωB97M-V on a cluster": -6.1}, "spread_in_decades": 3.0}, {"celsius": 600, "log10_per_second": {"r²SCAN+rVV10": -1.6, "CCSD(T) on a cluster": -3.4, "HSE06-D3(BJ)": -2.6, "rev-vdW-DF2": -1.6, "RPBE": -4.1, "ωB97M-V on a cluster": -2.6}, "spread_in_decades": 1.8}]}, {"of": "From the adsorbed complex over the saddle. The molecule can desorb instead, so this doesn't rank gases by how readily they react.", "rates": [{"celsius": 25, "log10_per_second": {"r²SCAN+rVV10": -10.3, "CCSD(T) on a cluster": -14.5, "HSE06-D3(BJ)": -12.4, "rev-vdW-DF2": -9.6, "RPBE": -13.4, "ωB97M-V on a cluster": -12.5}, "spread_in_decades": 4.9}, {"celsius": 250, "log10_per_second": {"r²SCAN+rVV10": -0.6, "CCSD(T) on a cluster": -3.0, "HSE06-D3(BJ)": -1.8, "rev-vdW-DF2": -0.2, "RPBE": -2.4, "ωB97M-V on a cluster": -1.9}, "spread_in_decades": 2.8}, {"celsius": 600, "log10_per_second": {"r²SCAN+rVV10": 4.6, "CCSD(T) on a cluster": 3.1, "HSE06-D3(BJ)": 3.9, "rev-vdW-DF2": 4.8, "RPBE": 3.5, "ωB97M-V on a cluster": 3.8}, "spread_in_decades": 1.7}]}, {"of": "Backwards from the path's end over the saddle.", "rates": [{"celsius": 25, "log10_per_second": {"r²SCAN+rVV10": 2.4, "CCSD(T) on a cluster": 0.3, "HSE06-D3(BJ)": 2.5, "rev-vdW-DF2": 4.7, "RPBE": 3.1, "ωB97M-V on a cluster": 1.9}, "spread_in_decades": 4.4}, {"celsius": 250, "log10_per_second": {"r²SCAN+rVV10": 6.7, "CCSD(T) on a cluster": 5.6, "HSE06-D3(BJ)": 6.8, "rev-vdW-DF2": 8.1, "RPBE": 7.2, "ωB97M-V on a cluster": 6.4}, "spread_in_decades": 2.5}, {"celsius": 600, "log10_per_second": {"r²SCAN+rVV10": 9.0, "CCSD(T) on a cluster": 8.3, "HSE06-D3(BJ)": 9.1, "rev-vdW-DF2": 9.8, "RPBE": 9.3, "ωB97M-V on a cluster": 8.9}, "spread_in_decades": 1.5}]}]}, "states": {"about": "All of these are r²SCAN+rVV10's, unless a key names another method. An atom's number is its place in the cell, and a bonded neighbour is any atom within about 1.3 times the sum of the covalent radii, which at a saddle can be a mere contact. Energies count from the surface before the step, with any arriving gas far away. An imaginary wavenumber is from DFT's curvature along a direction that the optimiser's model gave, so its size is roughly a lower limit. Stiff vibrations are the harmonic ones above 1300 cm⁻¹, of the atoms around the reacting bonds alone. A slab's gap and edges are those of the whole thin slab at its k-points, surface states and underside included, so they aren't the material's own. Where a molecule has no bound empty level, its LUMO is a state of its box. The dipole is the whole cell's, and is positive where its positive end is on top. Bader's charges are from VASP's smooth valence density, in basins that critic2 found, and in tests lay up to 0.23 e from those of our DFT code (about 6% of Si's, and 10% of H's). ", "in_order": [{"state": "the surface before the step", "is": "a minimum", "lengths_Å": {"Si81–O78": 1.61}, "bonded_neighbours_Å": {"O78": "Si81 1.61, Si54 1.63", "Si81": "F118 1.59, O78 1.61, O85 1.61, O57 1.61"}, "bader_charges_e": {"O78": -1.63, "Si81": 3.26}, "gap_eV": {"r²SCAN+rVV10": 5.26, "HSE06-D3(BJ)": 5.93}, "band_edges_from_the_vacuum_eV": {"r²SCAN+rVV10": {"highest_filled": -5.86, "lowest_empty": -0.6}, "HSE06-D3(BJ)": {"highest_filled": -6.62, "lowest_empty": -0.69}}, "dipole_e_Å": 1.04, "angles_deg": {"Si81–O78–Si54": 139}}, {"state": "the arriving gas", "is": "a molecule of HF", "lengths_Å": {"F119–H120": 0.92}, "stiff_vibrations_per_cm": [4055], "bonded_neighbours_Å": {"F119": "H120 0.92", "H120": "F119 0.92"}, "bader_charges_e": {"F119": -0.77, "H120": 0.77}, "homo_lumo_gap_eV": {"r²SCAN+rVV10": 9.72, "HSE06-D3(BJ)": 10.73}}, {"state": "the adsorbed complex", "is": "a minimum off the path, the lowest that was found with the gas whole, which may lie at another site", "energy_eV": -0.68, "lengths_Å": {"F119–H120": 0.98, "H120–N98": 1.64, "F119–H101": 2.03}, "stiff_vibrations_per_cm": [2916], "bonded_neighbours_Å": {"N98": "H106 1.02, H102 1.02, Si74 1.74", "H101": "N97 1.02", "F119": "H120 0.98", "H120": "F119 0.98"}, "bader_charges_e": {"N98": -1.65, "H101": 0.51, "F119": -0.81, "H120": 0.72, "sum over the atoms from the gas": -0.08}, "gap_eV": {"r²SCAN+rVV10": 5.56, "HSE06-D3(BJ)": 6.25}, "dipole_e_Å": 0.69}, {"state": "the path's start", "is": "a minimum", "energy_eV": -0.52, "lengths_Å": {"Si81–F119": 5.01, "O78–H120": 3.86, "F119–H120": 0.95, "Si81–O78": 1.61}}, {"state": "the saddle", "is": "a saddle", "energy_eV": 0.72, "lengths_Å": {"Si81–F119": 1.91, "O78–H120": 1.12, "F119–H120": 1.26, "Si81–O78": 1.75}, "angles_deg": {"H120–F119–Si81": 74, "O78–Si81–F119": 72, "F119–H120–O78": 129, "Si81–O78–H120": 85}, "imaginary_wavenumber_per_cm": 558, "stiff_vibrations_per_cm": [2106], "bonded_neighbours_Å": {"O78": "H120 1.12, Si54 1.67, Si81 1.75", "Si81": "F118 1.60, F119 1.91, O85 1.61, O57 1.66, O78 1.75", "F119": "H120 1.26, Si81 1.91", "H120": "O78 1.12, F119 1.26"}, "bader_charges_e": {"O78": -1.57, "Si81": 3.27, "F119": -0.8, "H120": 0.69, "sum over the atoms from the gas": -0.11}, "gap_eV": {"r²SCAN+rVV10": 5.47, "HSE06-D3(BJ)": 6.12}, "dipole_e_Å": 0.89}, {"state": "the path's end", "is": "a minimum", "energy_eV": 0.03, "lengths_Å": {"Si81–F119": 1.59, "O78–H120": 0.96, "F119–H120": 1.97, "Si81–O78": 2.82}, "stiff_vibrations_per_cm": [3775], "bonded_neighbours_Å": {"O78": "H120 0.96, Si54 1.62", "Si81": "F119 1.59, F118 1.59, O85 1.59, O57 1.61", "F119": "Si81 1.59", "H120": "O78 0.96"}, "bader_charges_e": {"O78": -1.48, "Si81": 3.27, "F119": -0.85, "H120": 0.68, "sum over the atoms from the gas": -0.16}, "gap_eV": {"r²SCAN+rVV10": 5.32, "HSE06-D3(BJ)": 5.99}, "dipole_e_Å": 1.04}]}, "structures": {"about": "Positions in Å of the reacting groups and the atoms that hold them, with the vacuum along +z. The minima and saddles are r²SCAN+rVV10's. The slab is periodic in its plane, so two bonded atoms may be printed a cell apart.", "the path's start": "Si54 4.68 0.41 11.31; O57 7.38 -1.60 11.71; O78 5.88 0.44 12.39; Si81 7.21 -0.39 12.77; O85 8.50 0.56 12.84; F118 7.02 -1.01 14.21; F119 5.89 3.77 15.23; H120 5.50 3.74 14.36", "the saddle": "Si54 4.61 0.36 11.27; O57 7.38 -1.48 11.70; O78 5.83 0.35 12.41; Si81 7.28 -0.44 12.99; O85 8.60 0.48 12.86; F118 7.28 -1.55 14.15; F119 6.64 0.72 14.36; H120 5.83 0.84 13.41", "the path's end": "Si54 4.65 0.44 11.27; O57 7.57 -1.80 12.13; O78 5.86 0.67 12.33; Si81 7.99 -0.86 13.38; O85 8.67 0.50 12.93; F118 8.96 -1.60 14.39; F119 6.75 -0.62 14.34; H120 5.61 0.58 13.26"}, "notes_on_the_results": {"doubts": ["Its top sheet keeps the crystal's tilts. In r²SCAN+rVV10 another pattern of tilts is lower, by 9 meV for each NH₂."]}, "run_times": ["search for the lowest product with the learned potential PET-MAD and D3(BJ) (120 atoms): 547 s on 16 vCPUs (AMD EPYC).", "search for the step's paths with the learned potential PET-MAD and D3(BJ) (120 atoms): 2,063 s on 16 vCPUs (AMD EPYC).", "starts for a second search with the learned potential PET-MAD and D3(BJ) (120 atoms): 445 s on 8 vCPUs (AMD EPYC).", "searches for saddles and their ends with a learned potential, and not DFT (120 atoms): 59 s on one shared H100.", "single points on a second search's paths with the learned potential PET-MAD and D3(BJ) (120 atoms): 100 s on 4 vCPUs (Intel Xeon).", "first guesses at the step's saddles with the learned potential PET-MAD and D3(BJ) (120 atoms): 397 s on 16 vCPUs (AMD EPYC).", "relaxations with a learned potential, and not DFT (120 atoms): 20 s on one shared H100.", "checks of the proposed structures with the learned potential PET-MAD and D3(BJ) (120 atoms): 29 s on 8 vCPUs (Intel Xeon).", "search for adsorbed complexes with the learned potential PET-MAD and D3(BJ) (120 atoms): 608 s on 16 vCPUs (Intel Xeon).", "single points of a molecule or a capped cluster in HSE06-D3(BJ), ωB97M-V, r²SCAN+rVV10, in a triple-zeta basis, in PySCF, 5 runs (2 to 13 atoms): 10 to 86 s each on 8 vCPUs (AMD EPYC, Intel Xeon).", "CCSD(T) of a molecule or a capped cluster in a triple-zeta basis, with MP2 in a quadruple-zeta one, in PySCF, 2 runs (2 to 11 atoms): 10 to 115 s each on 8 vCPUs (AMD EPYC).", "CCSD(T) of a molecule or a capped cluster in a triple-zeta basis, with MP2 in a quadruple-zeta one, in PySCF, 3 runs (13 atoms): 139 to 187 s each on 16 vCPUs (AMD EPYC, Intel Xeon)."]}